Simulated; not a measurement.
{"series": "F atoms in place of O in amorphous In–Ga oxide (In:Ga = 2:1)", "what_changes": "the site, named by the metals about the O that was taken out", "about": "These values are gathered from the members' own records, and the series may have further members that aren't given here. A pair of members is compared in the methods that have both. The methods disagree on it if two put it in opposite orders, each by more than any stated margin, and it's otherwise too close to tell if one is within that margin. Signs are counted likewise. A percentage is null where the mean size is within the margin. Agreement between methods doesn't show that they're right.", "quantities": [{"quantity": "the level (+1/−1) from the conduction edge, in eV", "methods_and_checks": ["Plane-wave PAW DFT in our DFT code, in periodic amorphous cells of about 72 metal atoms that a learned potential quenched and r²SCAN relaxed. r²SCAN found the structures, and the hybrids are single points there. DD-PBE0 has 1/ε∞ of exact exchange, and HISS is a double range-separated hybrid. Each site is an O that was chosen at random, apart from its cell's others. \"HSE06, relaxed\" is no single point, but has each structure converged again in HSE06. At each charge DFT relaxed starting structures about the site. Where a first round of those gave a form of the wanted sort, with an even number of electrons, a learned potential proposed more. The lowest form of that sort was taken, which needn't be the lowest in the cell. Where hops were searched, it then settled, step by step, into any lower minimum that it reaches with its charge kept, either over less than 0.2 eV or, if that minimum is no hop away, by a way no higher than its lowest hop. The film wasn't annealed about it. At +1 it's the ion F⁻ at the chosen O's site, or within 2.5 Å of it. At −1, r²SCAN searched for a form that traps two further electrons on metals, of which one lies within 4.2 Å of that site or of the ion. Where there is none, or the level (+1/−1) lies over the conduction edge, it's a shallow donor as far as this search shows, and any such trap is at most metastable. Its starts had the ion at or beside its site, so that form and level are for an ion that has had no time to diffuse away. Parting into a neutral vacancy and a distant ion is often lower, and is estimated apart, where both were calculated. That adds the vacancy's formation energy to that of the added ion that is its cell's lowest in r²SCAN, with no interaction or barrier. Charge 0 wasn't searched, since all three traps of one electron that we tested gave it to the band in a larger cell. A formation energy has the Fermi level at the same method's conduction edge, counts F from ½F₂ and O from ½O₂ at rest, and has Kumagai and Oba's correction for a charge's images. A level (q/q′) is the Fermi level at which those charges' lowest forms tie. Unless they say otherwise, levels are counted from the same method's conduction edge in the perfect cell, with its atoms at rest, so a positive one is in the band. The valence edge is that cell's highest filled level, and a level under it means that the holes would rather be in the band. Two charges' forms may lie at different places, and what is calculated from both then includes the energy of that move. A site that has no such form, as one that traps nothing, has no value. At 30 sites of ten such defects in three compositions, r²SCAN's search was repeated with up to twice the starts and other random shakes. Of their 55 forms, 51 kept their energy within 0.05 eV. The other four differed by 0.3 to 0.5 eV (20 to 35% of r²SCAN's mean gap), two each way, so a search can miss a lower form. The two that fell were among the five traps beside F or Cl, so the level (+1/−1) may well be too high, there by 0.15 eV. In cells four times as large, relaxed again in r²SCAN at the lower cutoff and with no new search, 55 formation energies moved by 0.13 eV, and 39 levels by 0.12 (root mean squares; both about 9% of that gap). Those of charged added O, of two holes and of two trapped electrons moved by up to 0.5. At the same structures, 16 r²SCAN levels differed in VASP by 0.04 eV, and 47 formation energies by 0.08 (root mean squares; 3 and 6% of that gap). From each method's conduction edge, 27 two-electron levels of added O, and of N, F or Cl in an O's place, lay on average 0.60 eV higher in r²SCAN than in the RPA with G₀W₀'s edge, and 0.42 higher in HSE06 (20 and 14% of G₀W₀'s gap). DD-PBE0's and HISS's differed from the RPA's by 2 and 4% of it (root mean squares). No energy or level of this defect in an amorphous film was compared with a measurement, so those and their trends with composition are unchecked. In crystals, the enthalpies of making ZnF₂ and GaF₃ from their metals' oxides and F₂, with O₂ given off, were compared with measured ones, at 298 K and with r²SCAN's harmonic modes. HSE06's were 2.5% off (0.05 eV for each F; a root mean square), within our bar of 0.2 eV, r²SCAN's and DD-PBE0's 3%, and HISS's 6%. In crystalline In₂O₃ and ZnO, r²SCAN's search found no form that traps further electrons. That agrees with measured films of In₂O₃ and (Mg,Zn)O, in which F is a shallow donor, though most of their F gives no carrier. HSE06's gap of amorphous InGaZnO₄ is 21% under measured ones, and DD-PBE0's and HISS's are 8 to 9% over."], "members": [{"member": "cell 1, site 125 (InGa2)", "note": "One of its forms is shallow in r²SCAN.", "HSE06": 0.75, "HSE06, relaxed": 0.71}, {"member": "cell 1, site 134 (In3Ga)", "note": "A form of it settled lower while its hops were searched.", "r²SCAN": 1.91, "HSE06": 1.78, "HSE06, relaxed": 1.73}, {"member": "cell 2, site 101 (In2Ga)", "note": "Its charges' forms lie 2.1 Å apart. One of its forms is shallow in r²SCAN.", "HSE06": 0.98, "HSE06, relaxed": 0.95}, {"member": "cell 2, site 149 (In4)", "note": "One of its forms is shallow in r²SCAN.", "HSE06": 1.51, "HSE06, relaxed": 1.44}, {"member": "cell 3, site 124 (In2Ga)", "note": "One of its forms is shallow in r²SCAN.", "HSE06": 0.91}, {"member": "cell 3, site 81 (In2Ga2)", "note": "A form of it settled lower while its hops were searched. One of its forms is shallow in r²SCAN.", "HSE06": 0.58, "HSE06, relaxed": 0.53}, {"member": "cell 4, site 80 (In2Ga)", "note": "One of its forms is shallow in r²SCAN.", "HSE06, relaxed": 1.1}, {"member": "cell 4, site 85 (In2Ga2)", "r²SCAN": 1.79, "HSE06": 1.5}, {"member": "cell 5, site 160 (InGa2)", "note": "One of its forms is shallow in r²SCAN.", "HSE06": 1.27, "HSE06, relaxed": 1.22}, {"member": "cell 5, site 170 (InGa2)", "note": "One of its forms is shallow in r²SCAN.", "HSE06": 1.26}, {"member": "cell 6, site 137 (In2Ga)", "r²SCAN": 1.14, "HSE06": 0.97, "HSE06, relaxed": 0.96}, {"member": "cell 6, site 78 (In4)", "r²SCAN": 1.56, "HSE06": 1.37, "HSE06, relaxed": 1.32}, {"member": "cell 7, site 137 (In4)", "note": "Its charges' forms lie 2.2 Å apart. A form of it settled lower while its hops were searched. One of its forms is shallow in r²SCAN.", "HSE06, relaxed": 1.31}, {"member": "cell 7, site 164 (InGa2)", "note": "One of its forms is shallow in r²SCAN.", "HSE06": 1.2}, {"member": "cell 8, site 142 (In2Ga)", "note": "One of its forms is shallow in r²SCAN.", "HSE06": 1.57, "HSE06, relaxed": 1.53}, {"member": "cell 8, site 99 (In2Ga2)", "r²SCAN": 0.99, "HSE06": 0.88, "HSE06, relaxed": 0.84}]}, {"quantity": "the formation energy at charge +1, in eV"}, {"quantity": "the formation energy at charge −1, in eV"}, {"quantity": "the barrier of the lowest hop found at charge +1 (F moves to another place), in eV"}, {"quantity": "the Fermi level at which the ion at charge +1 would take two electrons and part into a neutral vacancy and a distant ion, from the conduction edge, in eV"}, {"quantity": "the energy of filling the same site's vacancy from ½F₂, from charge 0 to +1, with electrons at the conduction edge, in eV"}, {"quantity": "the energy of filling the same site's vacancy from ½F₂, from charge +2 to +1, with electrons at the conduction edge, in eV"}, {"quantity": "the barrier of the lowest hop found at charge +1 (F changes places with an O), in eV"}]}